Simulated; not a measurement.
{"property": "core-level binding energies and their shifts (XPS)", "surface": "α-cristobalite SiO₂(101) with 4.9 single silanols per nm²", "species": "TiBr4 (titanium tetrabromide), adsorbed whole. Its Ti is bonded to 1 O of the surface. It accepts 1 hydrogen bond.", "structure_from": "r²SCAN+rVV10 in our DFT code relaxed it, after a search with a learned potential. It's the lowest structure found in which the adsorbate stays whole, and its reactions, which may lead lower, weren't searched for. In that functional it lies at -0.68 eV from the clean slab and the free adsorbate.", "series": ["Core levels after adsorption of compounds of Ti on α-cristobalite SiO₂(101) with 4.9 single silanols per nm², changing the ligands", "Core levels after adsorption of the compounds MBr4 on α-cristobalite SiO₂(101) with 4.9 single silanols per nm², changing the central atom M", "Core levels after adsorption of TiBr4 on hydroxylated crystalline oxides, changing the oxide", "Core levels after adsorption of TiBr4 on hydroxylated SiO₂, changing its form and face", "Core levels after adsorption of TiBr4 on the metals, nitrides and oxides that meet in selective deposition, changing the surface"], "slab": "The slab was cut from the bulk crystal, with two sheets of tetrahedra. Its lowest layers are held at the bulk's places, and their cut bonds are capped with H. Its top was annealed with the learned potential PET-MAD-S 1.6, and r²SCAN+rVV10 then chose among several forms. Here its cell has 64 O, 32 Si, 16 H, Ti and 4 Br in all, on 1.63 nm², which makes 0.61 of the added species per nm².", "definition": "A binding energy is the energy that takes one electron out of that atom's core shell, with the other electrons relaxed and the nuclei held, as in the main line of an X-ray photoelectron spectrum (XPS). It counts from the clean face's vacuum level, with the substrate's own lines held where they are on the clean face, as spectra are aligned in practice. A measured spectrum counts from the sample's Fermi level, and so lies several eV lower, so it's the distances between the lines here, the substrate's included, that compare with one. A shift is this line less the other, so that a positive one is a higher binding energy. Its initial-state part is the change in the depth of the shell's Kohn–Sham level without a hole, and its final-state part is the rest, which is negative where the hole is better screened. Satellites, multiplets and vibrations are left out.", "method": "Plane-wave PAW DFT in VASP 6.6.1, in r²SCAN, HSE06 and PBEsol, all on that one structure, with a cutoff of 450 eV, real-space projectors, Gaussian smearing of 0.05 eV, the Γ point, and the Coulomb kernel cut off across the vacuum. The PAW files are O, Si_GW, H, Ti_sv and Br_GW. Each energy is the difference of two self-consistent total energies, with and without the hole (ΔSCF). The hole is spherical and has no spin, and the rest of the core is frozen. The runs have no spin. The electron leaves the slab. Our own classical correction turns the thin slab, with a hole in every cell, into a thick solid with one hole. It treats the hole as a charge in a layered dielectric (after Komsa and Pasquarello, Phys. Rev. Lett. 110, 095505, 2013), whose permittivity is the slab's own answer to a field in r²SCAN. With a hole the bands' fillings are held, with few or no empty bands, so VASP's warnings of too few bands and of their order are expected. The energy is minimised until a step gains under 3 meV, or for at most 16 steps (twice, if those still gain over 30), in PBEsol from the ground state's orbitals, and then in each other functional from the last one's. That aims at the state which grows out of the ground state, though where the hole pulls an empty level down, electrons can drift into it. Charges are Bader's, from critic2, and count the hole's own. They're only a rough guide to a shift, since a hole makes its atom's basin swell, and the border between two atoms of one element moves easily. So a species' gain of Bader electrons overstates what the hole draws from the slab, most of all where its atom is bonded to the surface. A bond here is a distance within about 0.4 Å of the sum of two covalent radii.", "scale": "The calculation gives only differences, so each functional is made to match one measured line of each element, which no shift depends on: Ti 2p3/2 at 453.8 eV from the Fermi level in titanium (as given by the X-Ray Data Booklet), with HSE06 made to match r²SCAN on TiCl4 gas instead; Br 3d5/2 at 77.36 eV in HBr gas (as given by Beach, 1985); O 1s at 539.9 eV in H2O gas (as given by Ozaki et al., 2016); Si 2p3/2 at 107.1 eV in SiH4 gas (our estimate from the 107.3 eV that Ozaki et al., 2016 give for Si 2p, which we take for the doublet's centre). ", "known_errors": "Our lab check was on OH, water and small molecules on oxides, half of them on TiO₂. r²SCAN missed 14 measured shifts between two lines of one element in one sample by 0.30 eV on average, or 11% of their mean size (HSE06 by 0.31 eV and PBEsol by 0.29 eV), and by 1.1 at most, and had the right sign in 14 of the 14 of 0.2 eV or more. It missed 4 distances between lines of unlike elements by 0.34 eV on average, or 0.16% (HSE06 by 0.26 eV and PBEsol by 0.53 eV), and by 0.5 at most. That met our own marks. It had no case like this one, with such a species on this sort of substrate, so these values' errors may be larger. A transition metal's own line in a compound is less sure: r²SCAN missed 6 measured shifts of Ti, Cr, Fe and Co between gases by 0.45 eV on average, or 18% (HSE06 by 0.30 eV). The scale of Ti is set in a metallic crystal, and carries over to other materials less well. On such scales r²SCAN's binding energies of gases were off from measurements by -0.1 to +0.1 eV for Sn, -1.2 to -0.3 eV for Ti, -1.1 to -0.3 eV for Cr, +0.3 to +0.4 eV for Fe and +0.2 to +0.9 eV for Co (at most 0.3%), and no other element was tested. A distance between such a line and another element's has that error too, and shifts between like compounds should be surer. On the molecules by which we chose the PAW files, r²SCAN's shifts differed on average from those of all-electron PySCF, whose whole core relaxes, by 0.09 eV for Ti (3%; 3 molecules; 0.10 eV in the final-state part alone), 0.08 eV for Br (3%; 4 molecules; 0.01 eV in the final-state part alone), 0.03 eV for O (2%; 8 molecules; 0.05 eV in the final-state part alone) and 0.18 eV for Si (7%; 6 molecules; 0.11 eV in the final-state part alone). In tests on a few insulators and semiconductors, a line moved by 0.03 eV on average and 0.16 at most with the holes twice as far apart, at the same coverage (21 holes, in PBEsol); by 0.03 eV on average and 0.10 at most with a thicker slab (9 holes, in PBEsol); by 0.01 eV on average and 0.08 at most with a finer k-mesh (15 holes, in PBEsol); by 0.03 eV on average and 0.13 at most with a cutoff of 600 eV and exact projectors (9 holes, in r²SCAN). Between our thin slabs of one compound, the distance of the substrate's own lines from each other varies by up to about 0.4 eV (0.7 in SrTiO₃). No shift of a surface species from a free molecule was checked against measurements, and such a one also has the error of the face's vacuum level. The lines are for this coverage, and include the field of the species in the other cells. In three PBEsol tests outside metals, a quarter of the coverage moved a line by 0.14 to 0.37 eV, or 14 to 27% of the species' change to the vacuum level. A line also depends on its structure: bonds 0.02 Å shorter moved one molecule's Hf 4f by 0.22 eV.", "substrate": {"about": "Its own lines are of a hole on one atom near the clean slab's middle, which is only 4 Å under its outermost atoms, moved by their initial-state shifts to the mean of that element's atoms there.", "binding_energy_eV": {"Si 2p3/2": {"r²SCAN": 108.64, "HSE06": 108.69, "PBEsol": 108.4}, "O 1s": {"r²SCAN": 537.97, "HSE06": 537.95, "PBEsol": 537.94}}, "electronic_permittivity_in_the_slab's_middle_in_r²SCAN": 2.2, "change_of_the_vacuum_level_from_the_clean_face's_in_r²SCAN_eV": 0.29}, "lines": [{"line": "Ti 2p3/2", "atom": "Ti1", "which_is": "Ti in TiBr4, bonded to 4 Br, and to O of the surface", "atoms_like_it_with_itself": 1, "bond_lengths_ang": {"Br": [2.34, 2.35, 2.38, 2.4], "surface O": [2.24]}, "height_over_the_clean_face's_outermost_heavy_atom_ang": 2.2, "binding_energy_eV": {"r²SCAN": 463.54, "HSE06": 463.52, "PBEsol": 463.11}, "shifts": [{"from": "free TiBr4's Ti bonded to 4 Br", "eV": {"r²SCAN": -0.61, "HSE06": -0.57, "PBEsol": -0.65}, "initial-state_part_in_r²SCAN_eV": 0.09, "final-state_part_in_r²SCAN_eV": -0.7}], "in_r²SCAN": {"bader_charge_without_and_with_the_hole_e": [1.9, 1.61], "species'_gain_of_bader_electrons_with_the_hole": 0.12, "correction_for_the_hole's_images_already_included_eV": 2.31}}, {"line": "Br 3d5/2", "atom": "Br2", "which_is": "Br in TiBr4, bonded to Ti", "atoms_like_it_with_itself": 4, "bond_lengths_ang": {"Ti": [2.35]}, "height_over_the_clean_face's_outermost_heavy_atom_ang": 2.0, "binding_energy_eV": {"r²SCAN": 74.92, "HSE06": 74.95, "PBEsol": 74.91}, "shifts": [{"from": "free TiBr4's Br bonded to Ti", "eV": {"r²SCAN": -1.12, "HSE06": -1.13, "PBEsol": -1.14}, "initial-state_part_in_r²SCAN_eV": -0.44, "final-state_part_in_r²SCAN_eV": -0.68}], "in_r²SCAN": {"bader_charge_without_and_with_the_hole_e": [-0.45, 0.14], "species'_gain_of_bader_electrons_with_the_hole": 0.07, "range_of_the_like_atoms'_initial-state_shifts_from_this_one_eV": [-0.12, 0.09], "correction_for_the_hole's_images_already_included_eV": 2.28}}, {"line": "O 1s", "atom": "O3", "which_is": "surface O bonded to H and Si, and to Ti of the species", "atoms_like_it_with_itself": 1, "bond_lengths_ang": {"H": [0.98], "Si": [1.66], "species Ti": [2.24]}, "hydrogen_bonds": ["donated to O, 2.18 Å from the H"], "height_over_the_clean_face's_outermost_heavy_atom_ang": 0.0, "binding_energy_eV": {"r²SCAN": 538.91, "HSE06": 538.94, "PBEsol": 538.81}, "shifts": [{"from": "the substrate's own line", "eV": {"r²SCAN": 0.94, "HSE06": 0.99, "PBEsol": 0.86}, "initial-state_part_in_r²SCAN_eV": 1.05, "final-state_part_in_r²SCAN_eV": -0.11}], "in_r²SCAN": {"bader_charge_without_and_with_the_hole_e": [-1.49, -0.93], "correction_for_the_hole's_images_already_included_eV": 2.15}}], "agreement_of_the_functionals": {"shifts_whose_sign_they_agree_on": 3, "shifts_whose_sign_they_disagree_on": 0, "their_mean_span": "0.07 eV, or 8% of the shifts' mean size"}, "clean_face's_top_atoms'_binding_energies_in_r²SCAN_eV": ["O bonded to H and Si, 0.3 Å deep: 538.52", "O bonded to 2 Si, 1.3 Å deep: 538.13", "O bonded to 2 Si, 1.9 Å deep: 538.04", "O bonded to 2 Si, 2.9 Å deep: 537.98"], "structure": {"about": "In Å, with z along the outward normal. The atoms with lines are numbered, and the rest of the species and the slab's nearest atoms follow.", "cell_ang": [[12.857, 0.0, 0.0], [-2.052, 12.692, 0.0], [0.0, 0.0, 23.0]], "atoms": ["Ti1 0.00 0.00 0.00", "Br2 2.26 -0.63 -0.15", "O3 -0.05 -0.50 -2.18", "Br -1.60 -1.78 0.08", "Br -0.61 2.17 -0.77", "Br -0.06 0.50 2.29", "H -0.05 -1.47 -2.28", "Si 0.16 0.33 -3.61", "H -3.17 -1.07 -1.75", "O 0.34 -0.82 -4.73", "O -1.17 1.16 -3.93", "O 1.43 1.30 -3.50", "H -3.27 2.34 -1.66", "O 0.25 -3.62 -2.55", "H 1.12 -3.68 -2.14", "O 2.53 -1.98 -3.94", "O -3.58 -0.59 -2.49", "Si 1.39 -2.00 -5.07"]}, "run_times": ["the ground state of a slab in VASP, in PBEsol and then r²SCAN and then HSE06, with its answer to a field (117 atoms): 2,244 s on 16 vCPUs (Intel Xeon).", "a core hole of a slab in VASP, in PBEsol and then r²SCAN and then HSE06, 3 runs (117 atoms): 596 to 1,147 s each on 16 vCPUs (AMD EPYC)."]}